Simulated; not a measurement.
{"formula": "C21H16N2", "space_group": "P-1", "property": "effective masses", "method": {"name": "r²SCAN+rVV10 without spin–orbit coupling or phonons, as the bare bands' conductivity masses, averaged over each edge's carriers at 300 K", "program": "The DFT code and BoltzTraP2 26.3.1"}, "notes": ["A carrier's mass is the harmonic mean over directions.", "The distance to the next band is the least at one k-point, among the states within 0.1 eV of the edge.", "Values are capped at 50 mₑ. A heavier mass is only rough, and the interpolation's noise can make it far too light.", "Coordinates of k are in the reciprocal axes of the conventional cell.", "The remaining notes are on the crystal's structure and ground state.", "In a crystal of molecules, the gap in r²SCAN+rVV10 was typically 35 to 45% narrower than by G₀W₀ in our tests."], "caution": "Some of these results are doubtful; see the notes after them.", "structure": {"cell": {"a": 7.88, "b": 9.58, "c": 10.107, "alpha": 95.75, "beta": 105.06, "gamma": 91.81}, "sites": [["C", "2i", 0.0007, 0.1784, 0.1284], ["C", "2i", 0.0466, 0.6804, 0.1983], ["C", "2i", 0.0672, 0.729, 0.0779], ["C", "2i", 0.0664, 0.2028, 0.2819], ["C", "2i", 0.0877, 0.3368, 0.3541], ["C", "2i", 0.1095, 0.0866, 0.3539], ["C", "2i", 0.1544, 0.3542, 0.4966], ["C", "2i", 0.1756, 0.104, 0.4964], ["C", "2i", 0.1827, 0.7107, 0.3183], ["C", "2i", 0.1992, 0.2379, 0.568], ["C", "2i", 0.2078, 0.8421, 0.9333], ["C", "2i", 0.221, 0.8065, 0.0791], ["C", "2i", 0.2595, 0.9893, 0.9323], ["C", "2i", 0.3113, 0.746, 0.8575], ["C", "2i", 0.3322, 0.6076, 0.8871], ["C", "2i", 0.3372, 0.7857, 0.3187], ["C", "2i", 0.3576, 0.8337, 0.1976], ["C", "2i", 0.3861, 0.7943, 0.7585], ["C", "2i", 0.4284, 0.5198, 0.8201], ["C", "2i", 0.4843, 0.7071, 0.6929], ["C", "2i", 0.506, 0.5695, 0.7236], ["H", "2i", 0.0518, 0.0796, 0.0939], ["H", "2i", 0.0736, 0.3777, 0.8014], ["H", "2i", 0.0559, 0.4268, 0.2973], ["H", "2i", 0.0932, 0.9822, 0.2981], ["H", "2i", 0.1768, 0.2999, 0.0588], ["H", "2i", 0.1731, 0.4588, 0.5524], ["H", "2i", 0.167, 0.6766, 0.4139], ["H", "2i", 0.2083, 0.0125, 0.5509], ["H", "2i", 0.2522, 0.251, 0.679], ["H", "2i", 0.2758, 0.5691, 0.9645], ["H", "2i", 0.3709, 0.9017, 0.7346], ["H", "2i", 0.4414, 0.8083, 0.413], ["H", "2i", 0.445, 0.4127, 0.8449], ["H", "2i", 0.4168, 0.4987, 0.3267], ["H", "2i", 0.4773, 0.8911, 0.1957], ["H", "2i", 0.4531, 0.2527, 0.3803], ["N", "2i", 0.0466, 0.291, 0.0539], ["N", "2i", 0.2954, 0.107, 0.931]], "relaxed_in": "r²SCAN+rVV10", "starting_structure": "a measured one from the Crystallography Open Database"}, "values": {"electron_mass_mₑ": 2.5, "electron_masses_by_direction_mₑ": {"at 18° from the normal to the bc plane": 1.7, "at 18° from [11−1]": 2.1, "at 22° from the normal to the ac plane": 7.3}, "electron_density_of_states_mass_mₑ": 2.4, "effective_density_of_conduction_states_at_300_K_per_cm3": 9.5e+19, "conduction_bottom_at": "Γ", "distance_to_the_next_conduction_band_eV": 0.1, "hole_mass_mₑ": 6.1, "hole_masses_by_direction_mₑ": {"along b": 2.2, "at 16° from the normal to the ab plane": 34, "at 16° from a": "over 50"}, "hole_density_of_states_mass_mₑ": 7.9, "effective_density_of_valence_states_at_300_K_per_cm3": 5.6e+20, "valence_top_at": "zone-boundary point k = (0.5, −0.5, 0)", "distance_to_the_next_valence_band_eV": 0.18}, "ground_state": {"method": "r²SCAN+rVV10", "program": "dft", "energy_above_hull_meV_per_atom": 196, "magnetic_order": "none"}, "notes_on_the_results": {"notes": ["Holes, whose edge lies at the zone-boundary point k = (0.5, −0.5, 0): 2.17 mₑ along b, 34.1 at 16° from the normal to the ab plane and 230 at 16° from a, with a harmonic mean of 6.06. Their density-of-states mass, with all bands and valleys, is 7.89 mₑ. At the edge's own wavevector, the next band lies 0.38 eV lower. Among the states within 0.1 eV of the edge, that vertical distance falls to about 0.18 eV.", "The remaining notes are on the crystal's structure and ground state.", "Its volume ends 5% smaller than in the measured structure from which it began. The calculation leaves out thermal and zero-point expansion."], "on_the_method": {"known_error": "We have no test on crystals of molecules or on bands as narrow as its holes', whose masses depend strongly on the functional, and whose real carriers often hop as small polarons."}}, "run_times": {"this_property": ["r²SCAN+rVV10 single point with band energies, 5 runs (78 atoms, 18 k-points): from 13 s (bands at 45 k-points) to 3.2 min (bands at 320 k-points) on 16 vCPUs, summing to 6.6 min.", "BoltzTraP2, band interpolation and Boltzmann transport (78 atoms, 8 bands, 342 irreducible k-points): 5 s on 4 vCPUs (AMD EPYC).", "Together these used 1.8 vCPU-hours."]}}